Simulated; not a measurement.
{"formula": "La4Ag3Ga", "space_group": "P4/mmm", "property": "orbital make-up of the electronic states", "method": {"name": "r²SCAN, with Löwdin's projections of the states", "program": "our DFT code", "known_error": "In our tests on 61 crystals, our DFT code and VASP agreed within 0.05 eV on a centre and 1 point on a share nine times in ten, but another choice of orbitals often changes a share by 10 to 60% of itself, and typically moves a centre by 0.1 eV, or by 0.3 for an early metal's d and 0.7 for a metal's p."}, "notes": ["Our DFT code projects the states on free atoms' orbitals, made orthogonal by Löwdin's method, and our own script averages over energy, so counts and shares are approximate.", "A shell's centre is the mean energy of the middle 80% of its filled states, over all its element's atoms, and its marks are the means around their 10% and 90% points. Its count includes its share of the bonds, so a formally empty shell has one too.", "Energies are from the Fermi level, and states are counted down to −12 eV, or −17 for La 5d, Ga 4s and Ga 4p. A shell may have gaps between its marks, so its centre is a mean and needn't be a level. Weight in a distant band can pull a mark far out, and the centre too.", "Densities of states are of both spins, and are converged to about 5%, except beside narrow peaks and in dips. Those at the Fermi level are averaged over about 0.1 eV, so beside a steep edge they take in its tail.", "The rest of the states lies in shells that aren't named, such as most elements' outer s, or in no orbital, as between the atoms. Most metals' empty p shells aren't projected on, so their neighbours' counts and shares take in part of that weight.", "The d shell of La is wide enough to take in part of the neighbours' states, so its weight in the filled states and at the Fermi level can be too high.", "The f shell of La is empty in the free atom, so its count is mixed in from other states, and its weight in the filled states and at the Fermi level depends much on the projection."], "caution": "The crystal's structure or ground state is in some doubt; see the notes after the results.", "values": {"filled_shells": {"La 5d": {"electrons_per_atom": 2.2, "centre_eV": -1.77, "lower_mark_eV": -5.1, "upper_mark_eV": -0.2}, "La 4f": {"electrons_per_atom": 0.1, "centre_eV": -1.36, "lower_mark_eV": -5.0, "upper_mark_eV": -0.1}, "Ag 4d": {"electrons_per_atom": 9.7, "centre_eV": -5.05, "lower_mark_eV": -5.3, "upper_mark_eV": -4.7}, "Ga 4s": {"electrons_per_atom": 1.2, "centre_eV": -5.96, "lower_mark_eV": -6.6, "upper_mark_eV": -4.1}, "Ga 4p": {"electrons_per_atom": 2.0, "centre_eV": -1.43, "lower_mark_eV": -3.2, "upper_mark_eV": -0.4}}, "states_at_the_fermi_level_per_eV_per_atom": 0.7, "mean_states_per_eV_per_atom_in_ranges_from_the_fermi_level": {"−1.5 to 0 eV": 0.68, "−0.3 to 0 eV": 0.75, "0 to 0.3 eV": 0.94, "0 to 1.5 eV": 1.28}, "shares_at_the_fermi_level_percent": {"La 5d": 69, "La 4f": 7, "Ga 4p": 5, "Ag 4d": 3, "Ga 4s": 1, "the rest": 14}, "states_at_the_fermi_level_per_eV_per_atom_of_its_element": {"La 5d": 0.96, "La 4f": 0.099, "Ag 4d": 0.059, "Ga 4s": 0.029, "Ga 4p": 0.31}}, "structure": {"cell": {"a": 3.784, "c": 15.386}, "sites": [["La", "2g", 0, 0, 0.1264], ["La", "2g", 0, 0, 0.3798], ["Ag", "1c", 0.5, 0.5, 0], ["Ag", "2h", 0.5, 0.5, 0.2489], ["Ga", "1d", 0.5, 0.5, 0.5]], "relaxed_in": "r²SCAN", "starting_structure": "a calculated one from the Alexandria database"}, "ground_state": {"method": "r²SCAN", "program": "our DFT code", "energy_above_hull_meV_per_atom": 18, "magnetic_order": "ferromagnetic", "kind_of_order_is_decided_in_this_method": false}, "notes_on_the_results": {"notes": ["Within 1.5 eV of the Fermi level the density of states, per eV and atom and averaged over about 0.1 eV, is highest (2.42) at the upper end of that range. Within 1.5 eV of the Fermi level it is lowest (0.45) at the lower end of that range.", "The remaining notes are on the crystal's structure and ground state.", "The magnetic order is undecided, since the lowest states are too close to rank with confidence. DFT often gives a metal weak moments that the real one lacks, so this one's may not be real."]}, "run_times": {"this_property": ["Our DFT code, r²SCAN single point with density of states (8 atoms, 243 k-points, 1,445-point k-mesh for the density of states, spin-polarised): 36 s on 16 vCPUs (AMD EPYC)."]}}